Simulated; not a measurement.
{"formula": "Mg7Ga5Sn", "space_group": "Imm2", "property": "plasma frequency and Fermi velocity", "method": {"name": "r²SCAN", "program": "The DFT code and BoltzTraP2 26.3.1", "known_error": "In our tests on 28 metals, its plasma frequencies missed the measured ones by 13% in the median and were mostly too high, most of all in the magnets Fe and FeSn, at 1.7 and 2.6 times the measured."}, "notes": ["BoltzTraP2 interpolated the bands from 2702 irreducible k-points. The sums over the Fermi surface are at 300 K, without spin–orbit coupling. The plasma frequency is Drude's, unscreened. All electrons are taken to have one mean free path λ, which isn't calculated. Correlations that make electrons heavier are left out."], "values": {"plasma_frequency_eV": 5.38, "rms_fermi_velocity_1e5_m_per_s": 7.57, "resistivity_times_mean_free_path_1e-16_ohm_m2": 13.7, "lowest_plasma_frequency_eV": 4.22, "highest_plasma_frequency_eV": 6.04, "resistivity_times_mean_free_path_along_best_axis_1e-16_ohm_m2": 11.6, "resistivity_times_mean_free_path_along_worst_axis_1e-16_ohm_m2": 20.2}, "structure": {"cell": {"a": 5.49, "b": 9.664, "c": 10.063}, "sites": [["Mg", "2a", 0, 0, 0], ["Mg", "2a", 0, 0, 0.2957], ["Mg", "2b", 0, 0.5, 0.3673], ["Mg", "4d", 0, 0.3232, 0.12], ["Mg", "4d", 0, 0.3381, 0.6322], ["Ga", "2b", 0, 0.5, 0.8861], ["Ga", "8e", 0.2478, 0.2496, 0.3782], ["Sn", "2a", 0, 0, 0.6967]], "relaxed_in": "r²SCAN", "starting_structure": "a calculated one from the Alexandria database"}, "ground_state": {"method": "r²SCAN", "program": "dft", "energy_above_hull_meV_per_atom": 144, "magnetic_order": "none"}, "notes_on_the_results": {"notes": ["The plasma frequency is 6.04 eV along a, 5.71 along b and 4.22 along c, with a root mean square of 5.38. On their own k-mesh, these sums have 0.40 states per eV and atom at the Fermi level.", "The resistivity times λ is 11.6 × 10⁻¹⁶ Ω m² along a, 12.1 along b and 20.2 along c, with a harmonic mean of 13.7."]}, "run_times": {"this_property": ["r²SCAN single point with band energies, 10 runs (13 atoms, 160 k-points): from 9 s (bands at 59 k-points) to 1.9 min (bands at 1,351 k-points) on 16 vCPUs, summing to 7.0 min.", "BoltzTraP2, band interpolation and Boltzmann transport, 5 runs (13 atoms, 7 bands): from 5 s (59 irreducible k-points) to 43 s (2,702 irreducible k-points) on 4 vCPUs (AMD EPYC), summing to 76 s.", "Together these used 1.9 vCPU-hours."]}}